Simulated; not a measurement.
{"formula": "BaScV2O8", "space_group": "P-3m1", "property": "magnetocrystalline anisotropy and orbital moments", "method": {"name": "r²SCAN with spin–orbit coupling, by second variation with a local stand-in for r²SCAN's exchange–correlation kernel in the spins' response", "program": "dft", "known_error": "On 20 ferromagnetic metals in our tests, given their measured structures and orders, it had the measured easy direction for 15 and the anisotropy constant within a factor of two for 10, but another order can reverse its sign."}, "notes": ["These values belong to the calculated collinear order, which may well not be the real one, and another order would have others.", "The finest k-mesh has 1,920 points, with 115 empty bands and a smearing of 0.1 eV.", "An element's sites are numbered as they come in the structure.", "The remaining notes are on the crystal's structure and ground state.", "r²SCAN can give a metal moments that are too large, or that the real one lacks, and can choose the wrong order."], "caution": "The crystal's structure or ground state is in some doubt; see the notes after the results.", "structure": {"cell": {"a": 5.589, "c": 7.33}, "sites": [["Ba", "1a", 0, 0, 0], ["Sc", "1b", 0, 0, 0.5], ["V", "2d", "1/3", "2/3", 0.2447], ["O", "2d", "1/3", "2/3", 0.0183], ["O", "6i", 0.1647, 0.8353, 0.3183]], "relaxed_in": "r²SCAN", "starting_structure": "a calculated one from the Alexandria database"}, "values": {"anisotropy_constant_MJ_per_m3": null}, "ground_state": {"method": "r²SCAN", "program": "dft", "energy_above_hull_meV_per_atom": 123, "magnetic_order": "ferromagnetic", "kind_of_order_is_decided_in_this_method": false}, "notes_on_the_results": {"notes": ["None of the figures below is given as a value, since it is an oxide or a halide that comes out as a metal, which is often false and then spoils the anisotropy.", "Spin–orbit coupling is added to the collinear state by second variation. In r²SCAN the spin moments within atomic spheres are V −0.06, O1 0.09, O2 0.14 μB. The net spin moment gives μ₀M = 0.06 T.", "The easy axis comes out as c. Spins at right angles to it, along a, cost 0.0012 meV per magnetic atom more, so K = 0.0077 MJ/m³, to within about 0.0034 from the k-points and their smearing.", "Orbital moments within atomic spheres, in second variation, with the spins along c and then along a, and positive where parallel to the atom's spin: O1 0.003 and 0.000 μB.", "The remaining notes are on the crystal's structure and ground state.", "The magnetic order is undecided, since a rougher run with opposed spins, which are slight within the atomic spheres, ended near or below parallel spins and wasn't followed up.", "The ground state's Fermi level lies about 0.4 eV below a gap of about 3.4 eV, with 1 hole between them for every 12 atoms. The crystal's carriers and moments are those of holes in its anions' p bands. A functional without exact exchange spreads such holes too far, and so can a hybrid on the same symmetric structure. A real crystal would probably trap them, on single anions or in bonds between two, and not be a magnetic metal."]}, "run_times": {"this_property": ["r²SCAN single point with force-theorem magnetic anisotropy, 2 runs (12 atoms, 240 k-points, spin-polarised): 28 s and 86 s (1,920-point k-mesh for the non-self-consistent bands) on 16 vCPUs (Intel Xeon).", "pymatgen, Ewald sums of magnetic dipoles: 1 s on 4 vCPUs (Intel Xeon).", "Together these used 30 vCPU-minutes."]}}